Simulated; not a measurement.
{"formula": "NaBi3O4Br2", "space_group": "Amm2", "property": "refractive index and optical absorption", "method": {"name": "r²SCAN by independent particles, moved to HSE06's gap, without excitons, local fields, phonons or spin–orbit coupling", "program": "dft", "known_error": "In our tests on 54 crystals with direct gaps over 1.2 eV, it missed the refractive index measured below the gap by 3% on average, while Abbe numbers were about a quarter too high, and absorption near the edge was often only half the measured."}, "notes": ["If p, d or f levels of Bi form a band edge, spin–orbit coupling mixes them, which can brighten a weak or forbidden transition, though not one that parity forbids.", "The onsets share the error of HSE06's gap. In our tests on 56 compounds of Tl, Pb or Bi, HSE06 without spin–orbit coupling missed the measured gap by 0.5 eV on average, and was usually too wide.", "Coordinates of k are in the reciprocal axes of the conventional cell.", "The remaining notes are on the crystal's structure and ground state.", "With spin–orbit coupling a gap in r²SCAN is usually too narrow, so it needn't be nearer the real one than the gap without."], "caution": "Some of these results are doubtful; see the notes after them.", "structure": {"cell": {"a": 5.561, "b": 5.571, "c": 12.694}, "sites": [["Na", "2a", 0, 0, 0], ["Bi", "2a", 0, 0, 0.3173], ["Bi", "2b", 0.5, 0, 0.4933], ["Bi", "2b", 0.5, 0, 0.818], ["O", "8f", 0.2579, 0.2414, 0.4026], ["Br", "2a", 0, 0, 0.6578], ["Br", "2b", 0.5, 0, 0.1485]], "relaxed_in": "r²SCAN", "starting_structure": "a calculated one from the Materials Project"}, "values": {"refractive_index_at_long_wavelengths": 2.21, "electronic_permittivity": 4.88, "refractive_index_at_589_nm": 2.29, "refractive_index_at_589_nm_by_polarisation": {"along a": 2.34, "along b": 2.34, "along c": 2.2}, "birefringence_at_long_wavelengths": 0.13, "birefringence_at_589_nm": 0.147, "abbe_number": 20, "onset_of_direct_absorption_at_1_per_μm_eV": 4.04, "onset_above_band_gap_eV": 0.84, "onset_of_direct_absorption_at_10_per_μm_eV": 4.38, "direct_absorption_at_589_nm_per_μm": 0, "efficiency_of_an_ideal_solar_cell_0.5_μm_thick_by_direct_absorption_percent": 0.0}, "ground_state": {"method": "r²SCAN", "program": "dft", "energy_above_hull_meV_per_atom": 0, "magnetic_order": "none"}, "notes_on_the_results": {"notes": ["Every transition is moved up by 0.73 eV, which makes the least direct gap 3.83 eV, as in HSE06. The band gap in HSE06 is 3.20 eV, and without phonons nothing is absorbed between the two.", "The transition across r²SCAN's least direct gap, at the zone-boundary point k = (0, 0, 1), is forbidden or nearly so: its Kane energy 2|p|²/m is under 0.01 eV. The first transition at that point whose mean Kane energy is 1 eV or more lies 0.39 eV higher.", "The polarisations' onsets lie close together: their spread, from where one reaches 1 per μm to where all do, is 0.07 eV.", "Up to 11 eV, the mean ε₂, smoothed by 0.1 eV, has a peak of 8.5 at 6.2 eV.", "Sunlight (AM1.5G) offers 1.1 mA/cm² above the band gap of 3.20 eV, of which a film 500 nm thick on a mirror, with no reflection at its front, absorbs 0.0 by direct transitions. With only the radiative loss of a perfect absorber with that gap, a film's efficiency would be 0.0%. With so indirect a gap a real film also absorbs with a phonon's help, as silicon does, and could be far more efficient.", "Spin–orbit coupling, which is left out, narrows the least direct gap by 0.48 eV, and may move the onsets by as much. A solar cell's efficiency could be far from this one.", "The remaining notes are on the crystal's structure and ground state.", "Without spin–orbit coupling, a wide gap in r²SCAN of an oxide of Bi is typically within about 10% of the measured edge of absorption."]}, "run_times": {"this_property": ["HSE06 single point with band energies (10 atoms, 48 k-points, bands at 4 k-points): 16 s on 16 vCPUs (AMD EPYC).", "r²SCAN single point with independent-particle optics (10 atoms, 96 k-points, 48-point k-mesh for the optics, 85 bands, k·p interpolation between the k-points): 44 s on 4 vCPUs (AMD EPYC).", "r²SCAN single point with independent-particle optics (10 atoms, 96 k-points, 1 k-point for the optics, 19 empty bands): 17 s on 4 vCPUs (AMD EPYC).", "Together these used 8.3 vCPU-minutes."]}}